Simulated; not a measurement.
{"formula": "K4Si23", "space_group": "Pm-3n", "property": "sound speeds, the Debye temperature, and rough estimates of the thermal conductivity", "method": {"name": "Christoffel's equation for sound, starting from the crystal as relaxed in r²SCAN", "program": "VASP 6.6.1", "run_in": "r²SCAN", "by_quantity": ["Debye temperature, longitudinal speed of sound, transverse speed of sound: r²SCAN, from the elastic constants"], "in_general": "The elastic constants, from strained cells in the ground state's own method, give the speeds and the Debye temperature. Cahill's model gives the conductivity of a glass, and Slack's formula a rough one for the crystal, with no scattering calculated and the anharmonicity guessed from Poisson's ratio. In our test on 51 measured crystals, with r²SCAN's elastic constants, Slack's was typically off by a factor of 2.6, either way. The ground state's own program gives the stresses. Our own scripts fit the elastic constants to them, and apply the published formulas."}, "values": {"longitudinal_sound_speed_of_a_polycrystal_in_km/s": 8.06, "shear_sound_speed_of_a_polycrystal_in_km/s": 4.89, "Debye_mean_of_the_sound_speeds_in_km/s": 5.4, "highest_sound_speed_in_any_direction_in_km/s": 8.24, "lowest_sound_speed_in_any_direction_in_km/s": 4.59, "acoustic_impedance_of_a_polycrystal_in_MRayl": 19.7, "Debye_temperature_from_the_elastic_constants_in_K": 591, "least_lattice_thermal_conductivity_at_300_K_by_Cahill's_model_in_W/(m_K)": 1.08, "lattice_thermal_conductivity_at_300_K_by_Slack's_formula_in_W/(m_K)": null}, "structure": {"cell": {"a": 10.285}, "sites": [["K", "2a", 0, 0, 0], ["K", "6c", 0.25, 0, 0.5], ["Si", "6d", 0.25, 0.5, 0], ["Si", "16i", 0.1849, 0.1849, 0.1849], ["Si", "24k", 0, 0.1184, 0.3065]], "relaxed_in": "r²SCAN", "starting_structure": "a calculated one from the Materials Project"}, "notes_on_the_results": {"notes": ["Sound, from the elastic constants by VASP's r²SCAN: in a polycrystal 8.06 km/s lengthwise and 4.89 in shear, from a bulk modulus of 80.9 GPa, a shear modulus of 58.7 GPa and a density of 2.45 g/cm³. Its acoustic impedance is 19.7 MRayl.", "The three waves' speeds in km/s are 7.82, 5.11 and 5.11 along a. Over all directions they range from 4.59 to 8.24.", "Debye temperature: 591 K, from a mean speed of 5.40 km/s, which is over the single crystal's directions and weights the slowest waves most.", "Cahill's model gives 1.08 W/(m K) at 300 K for the conductivity that its lattice would have as a glass, which is roughly the least that it could have.", "In r²SCAN it is a metal, whose electrons carry and scatter heat, so Slack's estimate is left out."]}, "run_times": {"this_calculation": ["The learned potential PET-OMat, finite-difference Hessian to precondition DFT's relaxation, 2 runs (54 atoms): 23 s each on 4 vCPUs (Intel Xeon).", "VASP, r²SCAN relaxation in a fixed cell for the elastic constants, 2 runs (54 atoms, 6×6×6 k-mesh): 1.7 h (4 steps) and 3.5 h (5 steps) on 32 vCPUs.", "Together these used 164 vCPU-hours."]}}